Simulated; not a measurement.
{"formula": "Gd4Hf3O12", "space_group": "P-1", "property": "electric field gradients and quadrupole couplings", "method": {"name": "r²SCAN", "program": "dft", "known_error": "In our tests on 74 crystals, none a known magnet or with a U, 83 quadrupole couplings lay typically 10% from the measured ones, but small ones can be far off, and in four salts with nearly degenerate d orbitals Fe's Mössbauer splittings were mostly 1.6 to 3 times too large."}, "notes": ["The gradients are for atoms at rest. Vzz is the tensor's principal value of largest size. A coupling is the size of eQVzz/h, for the isotope's tabulated quadrupole moment Q (Stone, IAEA, INDC(NDS)-0833, 2021). A site's number counts its element's sites in the structure's order.", "Spin–orbit coupling is left out, which can move the gradients at and beside Gd and Hf. In our tests it moved some heavy elements' by next to nothing, and Bi's in Bi₂Se₃ by over half.", "The gradient at Gd1 and Gd2 is less sure than the known error says: in our tests on three metals, Gd's was 0.4 to 1.6 times the measured one.", "The gradients are those of the magnetic state, whose order, uneven filling of the orbitals or slight distortion can give a site a gradient or an asymmetry that the structure's symmetry forbids. Where it makes a site's atoms differ, the largest is given. An NQR line leaves out the hyperfine field of that order, which would split it.", "The remaining notes are on the crystal's structure and ground state.", "The gap in r²SCAN is typically 20 to 30% too narrow, by our tests.", "r²SCAN can choose the wrong magnetic order, or give one to a crystal that really has none."], "caution": "Some of these results are doubtful; see the notes after them.", "structure": {"cell": {"a": 6.347, "b": 6.406, "c": 6.63, "alpha": 99.9, "beta": 97.92, "gamma": 99.96}, "sites": [["Gd", "2i", 0.3004, 0.1344, 0.6094], ["Gd", "2i", 0.3839, 0.6995, 0.8676], ["Hf", "1a", 0, 0, 0], ["Hf", "2i", 0.1527, 0.6004, 0.3341], ["O", "2i", 0.0113, 0.6812, 0.8725], ["O", "2i", 0.0797, 0.9045, 0.2949], ["O", "2i", 0.1668, 0.4303, 0.5739], ["O", "2i", 0.3116, 0.0638, 0.9412], ["O", "2i", 0.4056, 0.8079, 0.5623], ["O", "2i", 0.4117, 0.584, 0.1824]], "relaxed_in": "r²SCAN", "starting_structure": "a guess, made by putting other elements into another crystal's structure, and relaxing or resizing it with learned potentials"}, "values": {"sites": {"Gd1": {"Vzz_1e21_V_per_m2": -15.8, "asymmetry": 0.24, "isotope": "155Gd", "quadrupole_coupling_size_MHz": 487, "highest_NQR_line_MHz": 246}, "Gd2": {"Vzz_1e21_V_per_m2": -14.5, "asymmetry": 0.35, "isotope": "155Gd", "quadrupole_coupling_size_MHz": 444, "highest_NQR_line_MHz": 227}, "Hf1": {"Vzz_1e21_V_per_m2": 31.7, "asymmetry": 0.62, "isotope": "177Hf", "quadrupole_coupling_size_MHz": 2581, "highest_NQR_line_MHz": 530}, "Hf2": {"Vzz_1e21_V_per_m2": -23.0, "asymmetry": 0.96, "isotope": "177Hf", "quadrupole_coupling_size_MHz": 1871, "highest_NQR_line_MHz": 361}, "O1": {"Vzz_1e21_V_per_m2": -1.75, "asymmetry": 0.8, "Vzz_axis": "at 84° to its shortest bond (to Hf)", "isotope": "17O", "quadrupole_coupling_size_MHz": 1.08, "highest_NQR_line_MHz": 0.296}, "O2": {"Vzz_1e21_V_per_m2": 1.59, "asymmetry": 0.54, "Vzz_axis": "at 24° to its shortest bond (to Hf)", "isotope": "17O", "quadrupole_coupling_size_MHz": 0.986, "highest_NQR_line_MHz": 0.281}, "O3": {"Vzz_1e21_V_per_m2": 2.23, "asymmetry": 0.19, "Vzz_axis": "at 31° to its shortest bond (to Hf)", "isotope": "17O", "quadrupole_coupling_size_MHz": 1.38, "highest_NQR_line_MHz": 0.411}, "O4": {"Vzz_1e21_V_per_m2": -1.81, "asymmetry": 0.62, "Vzz_axis": "at 25° to its shortest bond (to Hf)", "isotope": "17O", "quadrupole_coupling_size_MHz": 1.12, "highest_NQR_line_MHz": 0.315}, "O5": {"Vzz_1e21_V_per_m2": 1.98, "asymmetry": 0.7, "Vzz_axis": "at 43° to its shortest bond (to Hf)", "isotope": "17O", "quadrupole_coupling_size_MHz": 1.22, "highest_NQR_line_MHz": 0.34}, "O6": {"Vzz_1e21_V_per_m2": -1.81, "asymmetry": 0.89, "Vzz_axis": "at 64° to its shortest bond (to Hf)", "isotope": "17O", "quadrupole_coupling_size_MHz": 1.12, "highest_NQR_line_MHz": 0.302}}}, "ground_state": {"method": "r²SCAN", "program": "dft", "energy_above_hull_meV_per_atom": 0, "magnetic_order": "antiferromagnetic", "kind_of_order_is_decided_in_this_method": false}, "notes_on_the_results": {"notes": ["By Löwdin's projections, O3's p orbital along the axis of Vzz holds 1.64 electrons, and the two across it 1.68 each on average; O5's p orbital along the axis of Vzz holds 1.65 electrons, and the two across it 1.67 each on average; O6's p orbital along the axis of Vzz holds 1.68 electrons, and the two across it 1.65 each on average. These counts move charge from anions to cations, so they compare only between sites with like neighbours, and to about 0.03 electron. So small an imbalance says little about the gradient.", "Where the asymmetry is near 1, Vzz's sign and axis say little.", "The remaining notes are on the crystal's structure and ground state.", "Learned potentials relaxed some other structures of this formula and put them higher, and DFT didn't calculate them, so one may still be lower.", "The magnetic order is undecided, since the lowest states are too close to rank with confidence."]}, "run_times": {"this_property": ["r²SCAN single point with electric field gradients (38 atoms, 84 k-points, spin-polarised): 45 s on 16 vCPUs (AMD EPYC).", "r²SCAN single point (38 atoms, 84 k-points, spin-polarised): 2.3 min on 16 vCPUs (Intel Xeon).", "Together these used 49 vCPU-minutes."]}}